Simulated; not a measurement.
{"formula": "MgNiPuO6", "space_group": "C2/c", "property": "relaxed structure and formation energy", "method": {"name": "r²SCAN+U (U = 2.4 eV on Ni and 1 eV on Pu)", "program": "dft", "known_error": "On 18 oxides and halides of Np and Pu in our tests, each left out of the fit of its elements' energies, it missed measured formation enthalpies by 0.04 eV per atom on average, but, partly against estimated enthalpies, it put some halides 0.05 to 0.27 too low."}, "notes": ["A learned potential took the relaxation's first steps, and DFT finished it. No distortion of lower symmetry was looked for, except any that an order of spins or orbitals brings, so the crystal may be unstable against one.", "The values with spin–orbit coupling rest on a further run, with no atom moved and the spins started along c. All the others leave it out.", "The hull is built from a list of measured and predicted phases of these elements, in the same method. Most of those were relaxed by a learned potential and then loosely by DFT, which in a few left the potential's cell as it was.", "The energies of the metals with a U, and of O₂, F₂ and Cl₂, each have a shift that is fitted to measured formation enthalpies.", "The density takes Pu's mass number as 244.", "A label such as O1 counts that element's sites, in the structure's order.", "The formation energy is relative to hcp Mg, Ni's fitted energy, Pu's fitted energy and O₂'s fitted energy.", "Our list of phases has no other structure of this formula, so none was compared.", "The moments on plutonium are the spins alone, without the orbital moment, which opposes the spin and is usually as large or larger. The real moments on plutonium, and their order, may be quite different, or they may vanish.", "Plutonium has no stable isotope, so this crystal is radioactive.", "Its gap is called direct or indirect in the zone of the magnetic cell, which is twice as large as the crystal's primitive cell and folds its bands.", "The formation energy isn't corrected for spin–orbit coupling.", "In our tests on oxides, the gap in r²SCAN with a U missed measured ones by 0.5 eV on average, and was about as often too wide as too narrow.", "r²SCAN+U can choose the wrong magnetic order, or give one to a crystal that really has none."], "caution": "Some of these results are doubtful; see the notes after them.", "values": {"formation_energy_eV_per_atom": -1.99, "energy_above_hull_meV_per_atom": 181, "band_gap_eV": 0.97, "gap_is_direct": false, "least_direct_gap_eV": 1.01, "density_g_per_cm3": 6.91, "volume_Å3_per_atom": 11.3, "magnetic_order": "antiferromagnetic", "kind_of_order_is_decided_in_this_method": true, "net_moment_μB_per_formula_unit": 0.0, "band_gap_with_spin_orbit_eV": 0.92, "dimensions_of_bonding": 3, "is_polar": false, "nearest_neighbours_Å": {"Ni–O": 1.87, "Pu–O": 1.94, "Mg–O": 2.09}, "neighbours": {"Mg": "6 O (2 at 2.09, 2 at 2.11 and 2 at 2.16 Å) [MgO₆ octahedron]", "Ni": "6 O (2 at 1.87, 2 at 1.92 and 2 at 2.11 Å) [NiO₆ octahedron, uneven bonds, angles 86 to 94°]", "Pu": "6 O (2 at 1.94, 2 at 1.99 and 2 at 2.07 Å) [PuO₆ octahedron, angles 82 to 94°]", "O1": "1 Ni at 1.92 Å, 1 Pu at 1.99 Å and 1 Mg at 2.16 Å", "O2": "1 Ni at 1.87 Å, 1 Pu at 2.07 Å and 1 Mg at 2.11 Å", "O3": "1 Pu at 1.94 Å, 1 Mg at 2.09 Å and 1 Ni at 2.11 Å"}, "shortest_distances_of_other_pairs_Å": {"Ni–Pu": 2.9, "Mg–Ni": 3.61, "Mg–Pu": 3.66}, "lowest_mixture_of_other_formulas": [{"formula": "Mg4Ni3O8", "space_group": "I4/mmm", "share_of_atoms": 0.417, "formation_energy_eV_per_atom": -2.152, "structure_is_from": "our own calculations"}, {"formula": "PuO2", "space_group": "Fm-3m", "share_of_atoms": 0.333, "formation_energy_eV_per_atom": -3.613, "structure_is_from": "the Materials Project"}, {"formula": "O2", "share_of_atoms": 0.191}, {"formula": "Ni7O8", "space_group": "Fm-3m", "share_of_atoms": 0.059, "formation_energy_eV_per_atom": -1.166, "structure_is_from": "our own calculations"}], "energy_above_that_mixture_meV_per_atom": 181}, "structure": {"cell": {"a": 5.201, "b": 8.554, "c": 9.146, "beta": 91.81}, "sites": [["Mg", "4a", 0, 0, 0], ["Ni", "4e", 0, 0.3259, 0.25], ["Pu", "4e", 0, 0.6653, 0.25], ["O", "8f", 0.1476, 0.4898, 0.3682], ["O", "8f", 0.1619, 0.1711, 0.3639], ["O", "8f", 0.1622, 0.1739, 0.8711]], "relaxed_in": "r²SCAN+U (U = 2.4 eV on Ni and 1 eV on Pu)", "before_relaxation": {"source": "a calculated one from the Alexandria database", "space_group": "P-31c", "cell": {"a": 5.182, "c": 9.162}, "sites": [["Mg", "2b", 0, 0, 0], ["Ni", "2c", "1/3", "2/3", 0.25], ["Pu", "2d", "2/3", "1/3", 0.25], ["O", "12i", 0.0102, 0.3463, 0.632]]}}, "notes_on_the_results": {"notes": ["The crystal's relaxation began in space group P-31c with 18 atoms in the primitive cell, and didn't keep that symmetry.", "Through its 6 O, Mg shares corners with 6 Ni and 6 Pu. Through its 6 O, Ni shares edges with 3 Pu, and corners with 6 Mg. Through its 6 O, Pu shares edges with 3 Ni, and corners with 6 Mg.", "Against the structure on which the magnetic orders were first compared, the lowest one's relaxation strains the crystal by up to 3.4% and shifts atoms by up to 0.08 Å.", "Occupations of the d and f shells' natural orbitals, out of 1 for each spin, with U = 2.4 eV on Ni and 1 eV on Pu: Ni, majority 0.99 × 4, 0.61 and minority 0.99 × 2, 0.98, 0.38, 0.25; Pu, majority 0.99, 0.55, 0.53, 0.48, 0.23 × 2, 0.21 and minority 0.39 × 2, 0.31, 0.22, 0.19, 0.17, 0.01. These 5f orbitals are found without spin–orbit coupling, which would mix them, so the real states are combinations of them.", "The electrons with a U may settle in several states, and this is the lowest that a search found in this cell."]}, "run_times": {"relaxation_and_ground_state": ["The learned potential PET-OMat, first guess at the structure, which DFT may not use (18 atoms): 7 s on 4 vCPUs (Intel Xeon).", "r²SCAN+U single point, 10 runs (18 atoms): from 34 s (196 k-points, light settings) to 2.5 min (48 k-points, spin-polarised) on 4 vCPUs (Intel Xeon), summing to 12 min.", "r²SCAN+U single point, 58 runs: from 11 s (18 atoms, 196 k-points, spin-polarised, light settings) to 4.3 min (36 atoms, 96 k-points, spin-polarised, light settings) on 16 vCPUs (Intel Xeon), summing to 56 min.", "r²SCAN+U search for the lowest filling of the orbitals, 3 runs (18 atoms, spin-polarised, light settings): from 51 s (12 k-points) to 84 s (18 k-points) on 4 vCPUs (Intel Xeon), summing to 3.5 min.", "r²SCAN+U search for the lowest filling of the orbitals (36 atoms, 12 k-points, spin-polarised, light settings): 15 s on 16 vCPUs (Intel Xeon).", "r²SCAN+U relaxation, 13 runs: from 44 s (18 atoms, 256 k-points, 6 steps) to 27 min (36 atoms, 48 k-points, spin-polarised, 20 steps) on 16 vCPUs (Intel Xeon), summing to 2.2 h.", "r²SCAN+U single point with band energies, 3 runs (36 atoms, spin-polarised): from 57 s (45 k-points, bands at 15 k-points) to 4.6 min (112 k-points, bands at 201 k-points) on 16 vCPUs (Intel Xeon), summing to 7.8 min.", "r²SCAN+U+SOC single point with band energies (36 atoms, 45 k-points, bands at 15 k-points): 13 min on 16 vCPUs (Intel Xeon).", "Together these used 57 vCPU-hours."]}}